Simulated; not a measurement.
{"formula": "CsKTi2Br8", "space_group": "P-1", "property": "magnetic ground state among collinear orders", "method": {"name": "r²SCAN+U+rVV10 (U = 1.4 eV on Ti)", "program": "dft", "known_error": "On oxides and halides with a U in our tests, it told rightly whether a magnet has a net moment or is an antiferromagnet in 158 of 184, missed measured ordered moments by 0.3 μB on average, and gave an order to 10 of 11 that really have none. Its competing phases and elements may have used any of our builds. Put on one zero, their energies agreed within 0.13 meV per atom in nine of ten, but about one magnetic run in fifty ended in another state."}, "notes": ["The moments are spins alone, and a site's is that within a sphere whose radius is about 0.4 of its atom's shortest bond.", "In our tests on five chlorides and bromides, the gap in r²SCAN with a U was up to 1.5 eV too narrow.", "A U can give moments to a compound with one d electron that really has none, as it does the metal SrVO₃, and VO₂, whose ions really pair.", "With a U, an order of the d orbitals can distort a crystal far more than it really does."], "caution": "Some of these results are doubtful; see the notes after them.", "structure": {"cell": {"a": 7.066, "b": 7.131, "c": 10.61, "alpha": 90.2, "beta": 109.18, "gamma": 118.53}, "sites": [["Cs", "1a", 0, 0, 0], ["K", "1g", 0, 0.5, 0.5], ["Ti", "2i", 0.4951, 0.7473, 0.2354], ["Br", "2i", 0.1036, 0.1714, 0.6851], ["Br", "2i", 0.2505, 0.429, 0.3104], ["Br", "2i", 0.3202, 0.6612, 0.9886], ["Br", "2i", 0.4925, 0.9259, 0.6835]], "relaxed_in": "r²SCAN+U+rVV10 (U = 1.4 eV on Ti)", "starting_structure": "a calculated one from the Alexandria database"}, "values": {"magnetic_order": "ferromagnetic", "kind_of_order_is_decided_in_this_method": false, "net_moment_μB_per_formula_unit": 2.0, "magnetisation_T": 0.054, "site_moments_μB": {"Ti": 0.84}, "list_of_orders": [{"order": "parallel spins", "energy_meV_per_magnetic_atom": 0}, {"order": "spins opposed in none of the Ti–Ti pairs at 6.14 Å, none at 6.30 Å and all at 6.62 Å", "energy_meV_per_magnetic_atom": 0.1}, {"order": "spins opposed in all of the Ti–Ti pairs at 6.14 Å, none at 6.30 Å and all at 6.62 Å", "energy_meV_per_magnetic_atom": 0.1}, {"order": "spins opposed in all of the Ti–Ti pairs at 6.14 Å, none at 6.30 Å and none at 6.62 Å", "energy_meV_per_magnetic_atom": 0.1}]}, "ground_state": {"method": "r²SCAN+U+rVV10", "program": "dft", "energy_above_hull_meV_per_atom": 108}, "notes_on_the_results": {"notes": ["By their coarse meshes of k-points, the list's energies can be several meV off.", "The lowest orders that were compared lie within 1 meV per magnetic atom of each other, so in this method the crystal would order only below about 10 K, if at all, unless other pairs of spins couple more strongly.", "The crystal's relaxation began in space group R-3 with 12 atoms in the primitive cell, and didn't keep that symmetry.", "The magnetic order is undecided, since the lowest states are too close to rank with confidence. One of them has opposed spins and no net moment, and the values are for another.", "This is the lowest state found from 17 collinear starts. The list's distances and energies, per Ti, are from rougher runs with fewer k-points, on the structure relaxed from parallel spins. An order that turns over less often, as with two layers up and two down, or unevenly, as with one spin in four, lies closer to parallel spins, at +0.1 meV per Ti with the full k-points, but isn't counted as the best other state. In the rougher runs, an opposed order at +0.3 meV per Ti has a gap in r²SCAN+U+rVV10 that is 0.09 eV wider than parallel spins'. The list leaves out further states, from +0.1 up.", "The electrons with a U may settle in several states, and this is the lowest that a search found in this cell. The orbitals with a U have less symmetry than the starting structure, and the atoms were free to follow. A run that starts from free atoms' orbitals, with high parallel spins, ends instead in a metal. That lies 60 meV per atom above the lowest state that a search of the orbitals finds, with both on a starting guess that a learned potential had relaxed and DFT hadn't."]}}